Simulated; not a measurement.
{"material": "amorphous SiO₂/largely crystalline HfO₂ with an oxide layer of 75% P and 25% Dy", "family": "dipole layers between amorphous silica and largely crystalline hafnia", "design": {"dopant": "Dy", "codopant": "P", "share": 75}, "added_cations_1e14_per_cm2": {"Dy": 1.81, "P": 5.44}, "method": "Learned potentials made this structure. NEP89 quenched the two films, and PET-MAD relaxed them, and then, with every mass set to 25 u, melted the middle of the stack at 5000 K, held it at 3200 K for 4.5 ps, cooled it to 1400 K in 9 ps and then to 100 K, and relaxed it. r²SCAN in our DFT code at 500 eV (PAW, Γ point, dipole correction) then relaxed it for up to 12 steps, towards 0.12 eV/Å. Atoms tagged 0 stayed where the potentials put them, and those tagged 2 moved as one body. The undoped stacks' and crystalline oxides' values were calculated beforehand in our DFT code, with the same PAW files. A threshold shift is the vacuum step of a blank, which is the same stack with a layer of HfO₂, less this stack's. The learned potential is poor for open 4f shells, so it melted Y in place of Dy, and only the DFT relaxation tells the two apart. There Dy is trivalent, with its 4f electrons held in the core, so their levels are left out of the gap. In trials with P alone, no chain of bonds joined the silica to the hafnia in 3 of 16 cells. The shift of such a cell is that of two separate faces with the oxide between them, and not of a bonded gate stack.", "check_against_measurements": "This method missed its check: for six elements, differences between mean shifts were 0.32 V off, where 0.25 was allowed and predicting no change gives 0.44. That supports a large change's direction, and not its size. The other quantities are unchecked. Measured with Dy alone, in other stacks: about −0.25 V from a 1 nm cap, of which an unknown share reached the interface (Van Elshocht et al., Journal of Vacuum Science and Technology B 27, 209, 2009). No measured shift was compared for P.", "limits": "There is no silicon channel, gate metal or fixed charge, and the layer was put at the interface by hand. The potentials have no explicit long-range electrostatics. PET-MAD's energies favour large dipoles more than r²SCAN's do, so it probably exaggerates differences between layers. The slab's free faces can set its gap. The melt's height is fixed by an assumed volume for each oxide, which the added thickness mostly repeats.", "note": "This is one small glass. Its step scatters from glass to glass by 0.6 to 1.2 V, depending on the layer, so only the mean of many is a prediction. A state's shares are as our DFT code divides it among the atoms, and another division would give other shares.", "caution": "Some of these results are doubtful; see the notes after them.", "zero_of_the_shifts": "The blank only adds HfO₂ to HfO₂, which should shift nothing, yet its vacuum step lies 0.26 ± 0.05 V from that of the stack with no layer, for an unknown cause. So the zero of these shifts is unsure by about that much, and those from the blank were mostly more negative than the measured ones.", "threshold_shift_of_all_cells_V": {"mean": -0.463, "standard_error": 0.103, "cells": 126, "mean_from_the_stack_with_no_layer": -0.189}, "r2SCAN": {"vacuum_step_hafnia_less_silica_eV": -2.677, "slab_gap_eV": 3.917, "highest_filled_state_shares": {"O": 0.96, "Si": 0.03, "Hf": 0.0, "P": 0.0, "Dy": 0.01}, "lowest_empty_state_shares": {"O": 0.4, "Si": 0.0, "Hf": 0.6, "P": 0.0, "Dy": 0.0}, "threshold_shift_V": 1.447, "largest_force_left_eV_per_angstrom": 0.097, "dopants": {"Dy": {"effective_coordination_number": 5.16, "oxygen_bond_angstrom": 2.257, "share_of_its_oxygens_on_Si": 0.09, "share_of_its_oxygens_on_Hf": 0.36}, "P": {"effective_coordination_number": 3.89, "oxygen_bond_angstrom": 1.537, "share_of_its_oxygens_on_Si": 0.05, "share_of_its_oxygens_on_Hf": 0.55}}, "Si_O_Si_bridges": 47, "oxygens_on_one_Si": 2, "O_O_bonds": 0}, "structure_from_the_learned_potentials": {"cell_angstrom": [10.5, 10.5, 30.0], "elements": "O Si O O Si Si O O O O O Si O Si O Si O O Si O O O O Si Si O Si O Si O Si O O O Si Si O O Si O O O Si O Si O Si Si Si O O O Si Si O O O Si O O O O O O O Si O O O O O O O O O Hf Hf O O O O O O O O Hf O O O O O O O Hf O O O O O O Hf Hf O O O O Hf O Hf Hf O O O Hf Hf O O O O Hf O O O Hf O Hf O O O Hf Hf Hf O Hf O Hf O Hf Hf Hf Hf O O Hf P P O O O O P O O P P O Dy O P O O O O O O O Dy O O O", "tags": "10000011001001100010110110111100101010111001000100110000111000100000101021221112222212211222121221111221111112211112122111212222222222111122111111111111111111111111111111", "positions_angstrom": [[8.353, 9.521, 9.609], [5.124, 1.172, 6.211], [5.323, 3.706, 8.549], [8.865, 1.651, 5.914], [7.66, 2.62, 6.432], [10.136, 1.412, 6.884], [7.929, 1.792, 12.976], [3.951, 0.359, 10.326], [8.237, 4.099, 6.18], [4.528, 6.225, 8.555], [0.238, 8.599, 12.182], [8.641, 9.618, 8.04], [7.549, 8.554, 5.189], [3.214, 1.23, 12.989], [2.86, 2.559, 12.126], [0.167, 6.698, 8.575], [8.772, 8.165, 7.338], [3.753, 8.69, 9.016], [2.892, 10.025, 9.423], [9.89, 0.076, 7.762], [9.912, 4.386, 10.115], [4.821, 1.018, 12.656], [0.75, 8.021, 7.778], [9.749, 7.495, 11.533], [0.943, 10.033, 11.839], [2.434, 0.303, 8.074], [7.25, 8.786, 10.551], [8.181, 7.947, 11.571], [2.284, 3.505, 10.935], [3.333, 4.203, 9.93], [5.025, 7.752, 8.599], [9.002, 6.321, 5.37], [6.069, 1.805, 10.296], [10.246, 2.674, 7.912], [9.25, 1.889, 12.066], [6.013, 2.256, 8.745], [10.331, 0.66, 12.2], [3.163, 4.462, 7.151], [10.22, 2.871, 9.55], [1.493, 4.715, 11.678], [6.322, 9.874, 11.299], [3.552, 1.296, 5.83], [1.809, 5.321, 6.849], [2.291, 10.455, 12.652], [9.44, 5.14, 6.398], [1.423, 5.681, 8.402], [2.34, 0.419, 6.464], [10.37, 4.651, 11.683], [8.935, 7.883, 5.73], [7.305, 10.165, 7.316], [1.531, 9.845, 10.304], [9.914, 3.344, 12.523], [4.047, 4.688, 8.543], [1.264, 8.144, 6.229], [5.156, 1.198, 7.848], [0.493, 4.634, 6.129], [6.243, 7.87, 9.669], [5.324, 0.63, 11.144], [9.156, 1.969, 10.399], [9.471, 5.82, 7.876], [0.996, 1.225, 6.059], [10.416, 8.448, 5.326], [9.806, 6.045, 12.266], [2.024, 6.709, 5.983], [6.22, 2.295, 5.72], [6.49, 9.203, 6.268], [7.465, 2.416, 8.037], [5.609, 8.139, 7.123], [10.246, 7.224, 10.012], [2.268, 9.375, 5.942], [1.255, 2.58, 10.06], [5.518, 10.246, 5.533], [4.433, 5.038, 24.761], [5.672, 5.075, 21.076], [6.917, 10.286, 22.994], [8.392, 3.287, 24.38], [9.301, 6.777, 20.596], [5.171, 8.558, 21.178], [9.25, 10.198, 16.301], [1.667, 3.283, 22.995], [4.435, 8.535, 24.758], [6.914, 3.288, 22.998], [9.64, 3.295, 22.793], [4.435, 1.536, 24.758], [8.564, 10.432, 18.752], [5.802, 5.038, 23.288], [4.393, 10.289, 22.801], [3.058, 1.417, 14.606], [8.292, 4.964, 20.544], [1.668, 6.783, 22.997], [1.993, 1.531, 24.808], [9.687, 1.539, 24.747], [8.298, 1.563, 20.696], [0.554, 5.034, 23.28], [8.569, 3.034, 15.998], [7.247, 8.538, 24.809], [1.992, 5.031, 24.81], [0.243, 1.529, 21.208], [3.208, 4.74, 20.8], [5.618, 1.516, 21.163], [1.631, 1.635, 18.666], [0.557, 8.533, 23.278], [4.389, 6.789, 22.802], [5.913, 3.264, 19.223], [10.042, 4.545, 17.216], [0.815, 3.33, 19.456], [6.979, 1.535, 19.19], [3.228, 1.752, 20.033], [9.895, 6.535, 17.18], [0.558, 1.533, 23.277], [7.248, 1.536, 24.808], [2.568, 7.062, 20.126], [5.51, 6.797, 19.06], [9.596, 10.259, 20.633], [4.508, 3.218, 20.7], [1.993, 8.535, 24.808], [0.71, 10.458, 19.2], [6.916, 6.786, 22.998], [1.67, 10.284, 22.992], [1.649, 5.184, 19.727], [8.466, 8.527, 20.729], [0.304, 6.683, 19.064], [9.686, 5.039, 24.754], [9.602, 3.212, 20.68], [9.688, 8.535, 24.749], [8.393, 6.785, 24.381], [4.388, 3.292, 22.803], [9.64, 6.788, 22.793], [7.246, 5.036, 24.811], [3.138, 3.282, 24.387], [8.394, 10.285, 24.378], [5.805, 1.536, 23.286], [9.643, 10.287, 22.793], [3.14, 10.283, 24.384], [0.489, 8.607, 20.983], [6.768, 5.242, 19.061], [3.267, 9.504, 19.181], [4.415, 6.721, 20.726], [3.139, 6.783, 24.387], [5.806, 8.537, 23.286], [4.436, 10.365, 20.566], [7.236, 8.96, 17.148], [0.239, 5.096, 21.201], [1.532, 8.544, 19.153], [8.036, 10.206, 17.306], [3.859, 1.186, 15.949], [9.49, 7.77, 15.595], [5.946, 4.753, 14.723], [6.003, 4.888, 17.171], [0.04, 2.078, 17.323], [5.449, 5.57, 15.902], [8.326, 6.446, 18.456], [8.58, 3.061, 18.567], [2.687, 6.05, 16.827], [9.444, 3.132, 17.225], [5.733, 10.461, 19.084], [6.878, 2.655, 14.718], [7.26, 1.01, 17.088], [10.321, 9.031, 15.961], [0.285, 8.528, 17.413], [2.632, 5.002, 17.962], [3.79, 5.453, 15.858], [0.86, 9.568, 15.102], [1.323, 6.167, 16.188], [5.658, 7.061, 15.95], [4.235, 10.23, 16.164], [5.048, 8.654, 17.48], [3.079, 7.422, 17.406], [2.897, 1.623, 17.095], [5.075, 2.084, 15.821]]}, "structure_after_r2SCAN": {"cell_angstrom": [10.5, 10.5, 30.0], "elements": "O Si O O Si Si O O O O O Si O Si O Si O O Si O O O O Si Si O Si O Si O Si O O O Si Si O O Si O O O Si O Si O Si Si Si O O O Si Si O O O Si O O O O O O O Si O O O O O O O O O Hf Hf O O O O O O O O Hf O O O O O O O Hf O O O O O O Hf Hf O O O O Hf O Hf Hf O O O Hf Hf O O O O Hf O O O Hf O Hf O O O Hf Hf Hf O Hf O Hf O Hf Hf Hf Hf O O Hf P P O O O O P O O P P O Dy O P O O O O O O O Dy O O O", "tags": "10000011001001100010110110111100101010111001000100110000111000100000101021221112222212211222121221111221111112211112122111212222222222111122111111111111111111111111111111", "positions_angstrom": [[8.371, 9.493, 9.611], [5.124, 1.172, 6.211], [5.323, 3.706, 8.549], [8.865, 1.651, 5.914], [7.66, 2.62, 6.432], [10.136, 1.412, 6.884], [7.985, 1.488, 12.782], [3.986, 0.374, 10.288], [8.237, 4.099, 6.18], [4.528, 6.225, 8.555], [0.268, 8.563, 12.158], [8.641, 9.618, 8.04], [7.549, 8.554, 5.189], [3.305, 1.219, 12.881], [2.921, 2.562, 12.078], [0.167, 6.698, 8.575], [8.772, 8.165, 7.338], [3.753, 8.69, 9.016], [2.918, 10.027, 9.404], [9.89, 0.076, 7.762], [9.896, 4.339, 10.11], [4.908, 1.019, 12.594], [0.75, 8.021, 7.778], [9.759, 7.455, 11.537], [1.036, 9.971, 11.809], [2.434, 0.303, 8.074], [7.27, 8.741, 10.534], [8.192, 7.913, 11.574], [2.298, 3.508, 10.918], [3.334, 4.248, 9.94], [5.025, 7.752, 8.599], [9.002, 6.321, 5.37], [6.126, 1.784, 10.277], [10.246, 2.674, 7.912], [9.328, 1.771, 11.966], [6.013, 2.256, 8.745], [10.479, 0.64, 12.172], [3.163, 4.462, 7.151], [10.26, 2.848, 9.526], [1.45, 4.648, 11.702], [6.328, 9.821, 11.269], [3.552, 1.296, 5.83], [1.809, 5.321, 6.849], [2.418, 10.429, 12.541], [9.44, 5.14, 6.398], [1.423, 5.681, 8.402], [2.34, 0.419, 6.464], [10.329, 4.595, 11.678], [8.935, 7.883, 5.73], [7.305, 10.165, 7.316], [1.565, 9.785, 10.269], [9.816, 3.28, 12.489], [4.047, 4.688, 8.543], [1.264, 8.144, 6.229], [5.156, 1.198, 7.848], [0.493, 4.634, 6.129], [6.26, 7.836, 9.653], [5.376, 0.599, 11.092], [9.24, 1.868, 10.324], [9.471, 5.82, 7.876], [0.996, 1.225, 6.059], [10.416, 8.448, 5.326], [9.796, 6.0, 12.274], [2.024, 6.709, 5.983], [6.22, 2.295, 5.72], [6.49, 9.203, 6.268], [7.465, 2.416, 8.037], [5.609, 8.139, 7.123], [10.247, 7.185, 10.021], [2.268, 9.375, 5.942], [1.296, 2.579, 10.028], [5.518, 10.246, 5.533], [5.009, 4.806, 24.125], [6.246, 4.854, 20.45], [7.494, 10.055, 22.358], [8.969, 3.056, 23.744], [9.878, 6.566, 19.964], [5.762, 8.322, 20.554], [9.712, 9.969, 15.692], [2.244, 3.052, 22.359], [5.012, 8.304, 24.122], [7.491, 3.057, 22.362], [10.216, 3.064, 22.157], [5.012, 1.305, 24.122], [9.026, 10.244, 18.128], [6.379, 4.806, 22.652], [4.969, 10.058, 22.165], [3.201, 1.412, 14.504], [8.842, 4.737, 19.964], [2.244, 6.552, 22.361], [2.569, 1.3, 24.172], [10.264, 1.308, 24.111], [8.872, 1.327, 20.101], [1.13, 4.803, 22.644], [9.119, 2.745, 15.456], [7.823, 8.307, 24.173], [2.568, 4.8, 24.174], [0.868, 1.298, 20.498], [3.785, 4.508, 20.176], [6.223, 1.291, 20.522], [2.02, 1.375, 18.411], [1.134, 8.302, 22.641], [4.965, 6.558, 22.166], [6.418, 3.043, 18.583], [10.598, 4.276, 16.634], [1.288, 3.186, 18.898], [7.498, 1.316, 18.615], [3.739, 1.469, 19.655], [10.421, 6.263, 16.543], [1.134, 1.302, 22.641], [7.824, 1.305, 24.172], [3.114, 6.836, 19.559], [6.041, 6.557, 18.409], [10.085, 9.987, 20.004], [5.048, 2.977, 20.081], [2.569, 8.304, 24.172], [1.163, 10.101, 18.63], [7.493, 6.555, 22.362], [2.246, 10.053, 22.356], [2.21, 4.979, 19.139], [8.975, 8.293, 20.091], [0.865, 6.423, 18.421], [10.262, 4.808, 24.118], [10.088, 3.038, 20.064], [10.264, 8.304, 24.113], [8.97, 6.554, 23.745], [4.964, 3.061, 22.167], [10.217, 6.556, 22.156], [7.822, 4.805, 24.175], [3.714, 3.051, 23.751], [8.97, 10.054, 23.742], [6.381, 1.305, 22.65], [10.22, 10.056, 22.156], [3.716, 10.052, 23.748], [0.99, 8.29, 20.382], [7.311, 5.01, 18.432], [3.792, 9.255, 18.623], [4.984, 6.499, 20.09], [3.716, 6.552, 23.751], [6.382, 8.306, 22.65], [4.981, 10.13, 19.956], [7.706, 8.746, 16.552], [0.79, 4.918, 20.599], [2.073, 8.268, 18.515], [8.494, 10.001, 16.68], [4.182, 1.071, 15.679], [9.972, 7.538, 15.002], [6.411, 4.608, 14.095], [6.596, 4.707, 16.512], [0.507, 1.781, 16.914], [5.957, 5.42, 15.282], [8.889, 6.203, 17.882], [9.046, 2.891, 17.999], [3.192, 5.84, 16.237], [9.976, 2.874, 16.68], [6.238, 10.248, 18.457], [7.195, 2.491, 14.472], [7.706, 0.802, 16.463], [10.787, 8.796, 15.408], [0.714, 8.274, 16.855], [3.158, 4.795, 17.368], [4.31, 5.278, 15.285], [1.378, 9.332, 14.625], [1.84, 5.944, 15.578], [6.136, 6.908, 15.357], [4.594, 10.106, 15.707], [5.517, 8.489, 16.867], [3.545, 7.222, 16.836], [3.351, 1.392, 16.945], [5.367, 2.002, 15.566]]}, "notes_on_the_results": {"known_limit": "Where our DFT code holds a lanthanide's 4f shell in the core, it uses pslibrary's PAW files with an added f projector. That projector was set by agreement with VASP, so a repeat in VASP isn't wholly independent. "}, "run_times": ["melt and quench of 2 cells with the learned potential PET-MAD, 64 runs (170 atoms): 3,767 to 6,128 s each on 4 vCPUs (AMD EPYC).", "r²SCAN relaxation in our DFT code, 128 runs (170 atoms): 126 to 942 s each on 16 vCPUs (AMD EPYC, Intel Xeon).", "HSE06 single point in our DFT code, 4 runs (170 atoms): 458 to 932 s each on 16 vCPUs (AMD EPYC, Intel Xeon)."]}